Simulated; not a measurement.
{"formula": "Ta4Pt5Ge5", "space_group": "I-4", "property": "relaxed structure and formation energy", "method": {"name": "r²SCAN", "program": "dft", "known_error": "On alloys and other crystals with few anions or none in our tests, it missed measured formation enthalpies by 0.05 eV per atom and volumes by 1.5% on average. Its competing phases and elements may have used any of our builds. Put on one zero, their energies agreed within 0.13 meV per atom in nine of ten, but about one magnetic run in fifty ended in another state."}, "notes": ["A learned potential took the relaxation's first steps, and DFT finished it. No distortion of lower symmetry was looked for, except any that an order of spins or orbitals brings, so the crystal may be unstable against one.", "The values with spin–orbit coupling rest on a further run, with no atom moved. All the others leave it out.", "The hull is built from a list of measured and predicted phases of these elements, in the same method. Most of those were relaxed by a learned potential and then loosely by DFT, which in a few left the potential's cell as it was.", "In our tests the cohesive energies of 22 transition metals missed by 0.4 eV per atom on average, and a compound carries its elements' errors in proportion.", "A label such as Pt1 counts that element's sites, in the structure's order.", "The formation energy is relative to bcc Ta, fcc Pt and diamond Ge.", "Our list of phases has no other structure of this formula, so none was compared.", "In an intermetallic compound, boride, carbide or silicide of a transition metal, the gap in r²SCAN can be too wide as well as too narrow."], "values": {"formation_energy_eV_per_atom": -0.53, "energy_above_hull_meV_per_atom": 0, "cohesive_energy_eV_per_atom": 6.22, "band_gap_eV": 1.28, "gap_is_direct": false, "least_direct_gap_eV": 1.57, "density_g_per_cm3": 12.68, "volume_Å3_per_atom": 19.29, "magnetic_order": "none", "formation_energy_with_spin_orbit_eV_per_atom": -0.535, "band_gap_with_spin_orbit_eV": 1.25, "least_direct_gap_with_spin_orbit_eV": 1.44, "dimensions_of_bonding": 3, "is_polar": false, "nearest_neighbours_Å": {"Ta–Pt": 2.55, "Pt–Ge": 2.57}, "neighbours": {"Ta": "4 Pt (2 at 2.55, 1 at 2.56 and 1 at 2.60 Å) and 6 Ge at 2.97 to 3.16 Å", "Pt1": "4 Ta at 2.60 Å and 4 Ge at 2.67 Å", "Pt2": "3 Ta (2 at 2.55 and 1 at 2.56 Å) and 4 Ge (2 at 2.57, 1 at 2.58 and 1 at 2.65 Å)", "Ge1": "4 Pt at 2.65 Å and 4 Ta at 2.99 Å", "Ge2": "4 Pt (2 at 2.57, 1 at 2.58 and 1 at 2.67 Å) and 5 Ta at 2.97 to 3.16 Å"}, "shortest_distances_of_other_pairs_Å": {"Ge–Ge": 3.99}, "lowest_mixture_of_other_formulas": [{"formula": "Pt2Ge3", "space_group": "Pnma", "share_of_atoms": 0.407, "formation_energy_eV_per_atom": -0.408, "structure_is_from": "the Materials Project"}, {"formula": "Ta5Ge3", "space_group": "I4/mcm", "share_of_atoms": 0.302, "formation_energy_eV_per_atom": -0.418, "structure_is_from": "our own calculations"}, {"formula": "TaPt2", "space_group": "Cmcm", "share_of_atoms": 0.292, "formation_energy_eV_per_atom": -0.817, "structure_is_from": "the Materials Project"}], "energy_above_that_mixture_meV_per_atom": 0}, "structure": {"cell": {"a": 9.462, "c": 6.032}, "sites": [["Ta", "8g", 0.0993, 0.2002, 0.25], ["Pt", "2a", 0, 0, 0], ["Pt", "8g", 0.1057, 0.7111, 0.4851], ["Ge", "2c", 0, 0.5, 0.25], ["Ge", "8g", 0.0914, 0.216, 0.754]], "relaxed_in": "r²SCAN", "before_relaxation": {"source": "a calculated one from the Open Quantum Materials Database", "space_group": "I-4", "cell": {"a": 9.538, "c": 6.061}, "sites": [["Ta", "8g", 0.0994, 0.2, 0.25], ["Pt", "2a", 0, 0, 0], ["Pt", "8g", 0.1054, 0.7112, 0.4847], ["Ge", "2c", 0, 0.5, 0.25], ["Ge", "8g", 0.0914, 0.2165, 0.7548]]}}, "notes_on_the_results": {"notes": ["No moments survive from a start with parallel spins.", "The band gap is indirect, from a point near k = (0.01, 0.01, 0.55) to the zone-boundary point k = (0.5, 0.5, 0). The least direct gap lies at a point near k = (0.54, 0.4, 0). Here k is in the reciprocal axes of the conventional cell."]}, "run_times": {"relaxation_and_ground_state": ["The learned potential PET-MAD, first guess at the structure, which DFT may not use (14 atoms): 10 s on 4 vCPUs (AMD EPYC).", "r²SCAN single point, 3 runs (14 atoms): from 14 s (32 k-points) to 41 s (160 k-points) on 4 vCPUs (Intel Xeon), summing to 80 s.", "r²SCAN relaxation (14 atoms, 32 k-points, 6 steps): 23 s on 4 vCPUs (Intel Xeon).", "r²SCAN single point with band energies, 3 runs (14 atoms, 32 k-points): from 40 s (bands at 46 k-points) to 56 s (bands at 39 k-points) on 4 vCPUs (Intel Xeon), summing to 2.4 min.", "r²SCAN+SOC single point with band energies (14 atoms, 32 k-points, bands at 10 k-points): 37 s on 16 vCPUs (Intel Xeon).", "Together these used 27 vCPU-minutes."]}}